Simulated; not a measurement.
{"formula": "Nb2V3W6", "space_group": "C2/m", "property": "Bader charges", "method": {"name": "r²SCAN, with Bader's analysis of the density", "program": "our DFT code", "known_error": "In our tests on over 100 crystals, our DFT code's and VASP's mean charges of an element differed by 0.01 e in the median, and by about 0.3 e at most, in perchlorates, where our DFT code's match a calculation with all the electrons."}, "notes": ["Sites are numbered by element in the order of the structure's list, and are given only where an element's atoms differ by 0.05 e or more.", "A Bader charge is not an oxidation state: in a salt it's usually smaller, and in an alloy it also counts how the atoms share the space.", "Our own script averages the atoms' charges, and gives any maximum of the density on a bond between two like atoms of a non-metal or metalloid to those atoms.", "Electrons between the atoms, as in an electride, count as an atom's unless the density has a maximum there.", "The values leave out spin–orbit coupling.", "The remaining notes are on the crystal's structure and ground state.", "r²SCAN can give a metal moments that are too large, or that the real one lacks, and can choose the wrong order."], "caution": "The crystal's structure or ground state is in some doubt; see the notes after the results.", "structure": {"cell": {"a": 28.283, "b": 4.428, "c": 2.738, "beta": 93.65}, "sites": [["Nb", "4i", 0.4536, 0, 0.6329], ["V", "2a", 0, 0, 0], ["V", "4i", 0.1835, 0, 0.4549], ["W", "4i", 0.0942, 0, 0.7279], ["W", "4i", 0.272, 0, 0.184], ["W", "4i", 0.3606, 0, 0.9094]], "relaxed_in": "r²SCAN", "starting_structure": "a calculated one from the Alexandria database"}, "values": {"mean_charges_e": {"Nb": 0.28, "V": 0.67, "W": -0.43}, "charges_of_unlike_sites_e": {"V1": 0.43, "V2": 0.79, "W1": -0.56, "W2": -0.39, "W3": -0.34}, "mean_basin_volumes_Å3": {"Nb": 15.6, "V": 11.2, "W": 17.7}}, "ground_state": {"method": "r²SCAN", "program": "our DFT code", "energy_above_hull_meV_per_atom": 40, "magnetic_order": "antiferromagnetic", "kind_of_order_is_decided_in_this_method": false}, "notes_on_the_results": {"notes": ["The remaining notes are on the crystal's structure and ground state.", "The magnetic order is undecided, since the lowest states are too close to rank with confidence."]}, "run_times": {"this_property": ["Our DFT code, r²SCAN single point with Bader charges (22 atoms, 270 k-points, spin-polarised): 2.8 min on 16 vCPUs (AMD EPYC)."]}}